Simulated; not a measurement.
{"formula": "Cs2Mo3O9(TeO3)", "space_group": "P6_3", "property": "orbital make-up of the electronic states", "method": {"name": "r²SCAN, with Löwdin's projections of the states", "program": "our DFT code", "known_error": "In our tests on 61 crystals, our DFT code and VASP agreed within 0.05 eV on a centre and 1 point on a share nine times in ten, but another choice of orbitals often changes a share by 10 to 60% of itself, and typically moves a centre by 0.1 eV, or by 0.3 for an early metal's d and 0.7 for a metal's p."}, "notes": ["Our DFT code projects the states on free atoms' orbitals, made orthogonal by Löwdin's method, and our own script averages over energy, so counts and shares are approximate.", "A shell's centre is the mean energy of the middle 80% of its filled states, over all its element's atoms, and its marks are the means around their 10% and 90% points. Its count includes its share of the bonds, so a formally empty shell has one too.", "What a shell has below the lowest energy that is counted, as in the 2s bands of N, O and F, is left out, so its count can be short.", "Energies are from the valence-band top, and states are counted down to −12 eV, or −17 for Cs 5p and Te 5s. A shell may have gaps between its marks, so its centre is a mean and needn't be a level. Weight in a distant band can pull a mark far out, and the centre too.", "The shares of the highest filled and the lowest empty state are means over any states that are degenerate with them. Those within 0.3 eV can differ, since a flatter band nearby can outweigh that state.", "The rest of the states lies in shells that aren't named, such as most elements' outer s, or in no orbital, as between the atoms. Most metals' empty p shells aren't projected on, so their neighbours' counts and shares take in part of that weight.", "The empty d shell of Cs isn't projected on, so the other atoms' shares take in part of that weight.", "These states are calculated without spin–orbit coupling, which would split Cs 5p and Te 5p.", "The remaining notes are on the crystal's structure and ground state.", "In a wide-gap oxide of Ti, V, Nb, Ta, Mo or W, the gap in r²SCAN is typically 0 to 15% below the measured edge of absorption, by our tests."], "structure": {"cell": {"a": 7.426, "c": 12.295}, "sites": [["Cs", "2b", "1/3", "2/3", 0], ["Cs", "2b", "1/3", "2/3", 0.3637], ["Mo", "6c", 0.1349, 0.3388, 0.6636], ["Te", "2a", 0, 0, 0.4276], ["O", "6c", 0.0894, 0.5452, 0.6251], ["O", "6c", 0.1159, 0.8579, 0.4999], ["O", "6c", 0.1236, 0.8737, 0.1749], ["O", "6c", 0.1853, 0.796, 0.7991]], "relaxed_in": "r²SCAN", "starting_structure": "a measured one from the Crystallography Open Database"}, "values": {"filled_shells": {"Cs 5p": {"electrons_per_atom": 6.0, "centre_eV": -5.93, "lower_mark_eV": -6.2, "upper_mark_eV": -4.7}, "Mo 4d": {"electrons_per_atom": 3.4, "centre_eV": -3.94, "lower_mark_eV": -5.6, "upper_mark_eV": -2.3}, "Te 5s": {"electrons_per_atom": 1.3, "centre_eV": -7.32, "lower_mark_eV": -9.1, "upper_mark_eV": -0.3}, "Te 5p": {"electrons_per_atom": 1.9, "centre_eV": -3.45, "lower_mark_eV": -5.2, "upper_mark_eV": -0.7}, "O 2p": {"electrons_per_atom": 4.8, "centre_eV": -2.19, "lower_mark_eV": -5.0, "upper_mark_eV": -0.5}}, "shares_within_0.3_eV_of_the_valence_band_top_percent": {"O 2p": 84, "Te 5s": 6, "Te 5p": 6, "Mo 4d": 2, "the rest": 3}, "shares_within_0.3_eV_of_the_conduction_band_bottom_percent": {"Mo 4d": 64, "O 2p": 30, "Te 5p": 1, "the rest": 5}, "shares_of_the_highest_filled_state_percent": {"O 2p": 77, "Te 5s": 9, "Te 5p": 8, "Mo 4d": 3, "the rest": 3}, "shares_of_the_lowest_empty_state_percent": {"Mo 4d": 66, "O 2p": 27, "Te 5p": 1, "the rest": 6}}, "ground_state": {"method": "r²SCAN", "program": "our DFT code", "energy_above_hull_meV_per_atom": 0, "magnetic_order": "none"}, "notes_on_the_results": {"notes": ["The highest energy at which Cs 5p holds most of the states is −5.67 eV, with no empty range between that and the next filled states."]}, "run_times": {"this_property": ["Our DFT code, r²SCAN single point with density of states (36 atoms, 48 k-points, 405-point k-mesh for the density of states): 1.7 min on 16 vCPUs (AMD EPYC)."]}}